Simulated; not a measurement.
{"material": "amorphous SiO₂/largely crystalline HfO₂ with an oxide layer of 50% Be and 50% Ho, at 10.9×10¹⁴ cations/cm²", "family": "thinner and thicker dipole layers between amorphous silica and largely crystalline hafnia", "design": {"dopant": "Ho", "codopant": "Be", "share": 50, "cations": 12}, "added_cations_1e14_per_cm2": {"Be": 5.44, "Ho": 5.44}, "method": "Learned potentials made this structure. NEP89 quenched the two films, and PET-MAD relaxed them, and then, with every mass set to 25 u, melted the middle of the stack at 5000 K, held it at 3200 K for 4.5 ps, cooled it to 1400 K in 9 ps and then to 100 K, and relaxed it. r²SCAN in our DFT code at 500 eV (PAW, Γ point, dipole correction) then relaxed it for up to 12 steps, towards 0.12 eV/Å. Atoms tagged 0 stayed where the potentials put them, and those tagged 2 moved as one body. The undoped stacks' and crystalline oxides' values were calculated beforehand in our DFT code, with the same PAW files. A threshold shift is the vacuum step of a blank, which is the same stack with a layer of HfO₂, less this stack's. The learned potential is poor for open 4f shells, so it melted Y in place of Ho, and only the DFT relaxation tells the two apart. There Ho is trivalent, with its 4f electrons held in the core, so their levels are left out of the gap. The blank's layer has as many cations as this one. What HSE06 adds to the blank is taken from a blank with eight. No cell was tested for whether bonds still join the silica to the hafnia.", "check_against_measurements": "At this dose the method failed its check. With La, Al and Y, mean shifts from the blank were 0.37 V off, where predicting no shift gives 0.29, though the three came out in the measured order. From the stack with no layer, which wasn't the check's zero, they were 0.20 V off. The measured values were interpolated or scaled from other doses, and the other elements and quantities are unchecked at this one. No measured shift was compared for Be. No measured shift was compared for Ho.", "limits": "There is no silicon channel, gate metal or fixed charge, and the layer was put at the interface by hand. The potentials have no explicit long-range electrostatics. PET-MAD's energies favour large dipoles more than r²SCAN's do, so it probably exaggerates differences between layers. The slab's free faces can set its gap. The melt's height is fixed by an assumed volume for each oxide, which the added thickness mostly repeats.", "note": "This is one small glass. Its step scatters from glass to glass by 0.6 to 1.2 V, depending on the layer, so only the mean of many is a prediction. A state's shares are as our DFT code divides it among the atoms, and another division would give other shares.", "caution": "Some of these results are doubtful; see the notes after them.", "zero_of_the_shifts": "The blank only adds HfO₂ to HfO₂, which should shift nothing, yet its vacuum step lies 0.41 ± 0.05 V from that of the stack with no layer, for an unknown cause. So the zero of these shifts is unsure by about that much, and those from the blank were mostly more negative than the measured ones. This layer's mean shift is negative from the blank and positive from the stack with no layer, so the calculation doesn't show which way it moves a threshold.", "threshold_shift_of_all_cells_V": {"mean": -0.375, "standard_error": 0.075, "cells": 128, "mean_from_the_stack_with_no_layer": 0.035}, "r2SCAN": {"vacuum_step_hafnia_less_silica_eV": -1.659, "slab_gap_eV": 4.36, "highest_filled_state_shares": {"O": 0.96, "Si": 0.0, "Hf": 0.04, "Ho": 0.0, "Be": 0.0}, "lowest_empty_state_shares": {"O": 0.52, "Si": 0.0, "Hf": 0.41, "Ho": 0.06, "Be": 0.01}, "threshold_shift_V": 0.003, "largest_force_left_eV_per_angstrom": 0.107, "dopants": {"Be": {"effective_coordination_number": 3.13, "oxygen_bond_angstrom": 1.551, "share_of_its_oxygens_on_Si": 0.6, "share_of_its_oxygens_on_Hf": 0.4}, "Ho": {"effective_coordination_number": 5.15, "oxygen_bond_angstrom": 2.243, "share_of_its_oxygens_on_Si": 0.27, "share_of_its_oxygens_on_Hf": 0.77}}, "Si_O_Si_bridges": 41, "oxygens_on_one_Si": 14, "O_O_bonds": 0}, "structure_from_the_learned_potentials": {"cell_angstrom": [10.5, 10.5, 29.0], "elements": "O Si O O Si O O O O O O O Si Si O O Si Si O O Si O O O O O O Si Si O Si Si O Si Si Si O Si O O O Si Si O O O O O Si Si O O Si Si O O O O O O Si O O O O Si O O O O Si O O O O Hf O O Hf O O O O O O O Hf O O O O O O Hf O O O O Hf O O O Hf Hf O O Hf Hf O O O O O O O O Hf O Hf O Hf Hf O Hf O Hf O Hf O Hf Hf O Hf O O Hf O Hf Hf O O Hf O Hf O O Ho O O Ho O Ho O O O O O O O Be Ho Be Be O Be Be Ho O Be Ho O", "tags": "111010100010011100000100100111111011000101011111000100100001010010110010122222112211112221212122112212111122211111121222122221212111212122211211111111111111111111111111111", "positions_angstrom": [[2.208, 5.172, 10.087], [1.994, 8.252, 11.627], [8.98, 2.068, 11.747], [10.174, 3.996, 5.04], [9.273, 4.712, 15.267], [6.128, 1.006, 5.518], [0.081, 4.77, 16.277], [4.032, 7.667, 8.142], [0.287, 7.834, 7.356], [8.171, 8.088, 7.706], [2.876, 0.477, 10.759], [9.475, 1.37, 5.432], [5.433, 10.312, 6.413], [2.982, 3.973, 9.277], [9.839, 8.442, 9.694], [8.795, 10.131, 11.344], [9.619, 8.668, 8.106], [2.504, 10.096, 6.674], [2.319, 4.42, 5.419], [2.261, 8.677, 5.872], [0.765, 8.012, 5.812], [6.916, 6.801, 9.823], [1.303, 0.606, 6.301], [10.314, 9.224, 5.201], [5.6, 10.44, 16.174], [5.412, 8.695, 6.095], [7.575, 3.194, 5.342], [1.88, 5.296, 11.672], [4.074, 10.048, 11.392], [5.777, 1.661, 10.053], [6.541, 5.769, 11.031], [9.131, 1.016, 10.548], [10.086, 4.136, 9.64], [4.936, 7.294, 6.838], [5.598, 3.094, 10.786], [1.664, 1.523, 10.524], [6.409, 2.52, 7.645], [6.594, 1.3, 8.706], [6.242, 6.45, 7.285], [2.103, 2.614, 9.407], [8.523, 5.543, 8.264], [9.705, 8.815, 11.272], [10.264, 0.127, 6.085], [8.123, 1.168, 9.278], [1.498, 2.057, 12.063], [3.316, 8.874, 12.263], [7.686, 5.717, 12.197], [6.818, 4.179, 10.476], [9.132, 2.937, 5.749], [0.816, 5.0, 5.673], [6.099, 10.469, 7.895], [2.235, 8.042, 10.046], [6.217, 2.586, 6.019], [9.75, 4.507, 8.138], [1.693, 6.796, 12.233], [9.269, 3.171, 7.353], [0.504, 5.069, 7.271], [4.152, 6.164, 5.961], [0.719, 6.55, 5.108], [4.583, 9.313, 10.029], [3.755, 4.588, 6.192], [2.975, 4.495, 12.594], [2.544, 9.824, 8.266], [3.454, 4.271, 7.755], [0.708, 9.246, 11.882], [7.463, 6.754, 8.277], [5.446, 3.013, 12.375], [3.449, 2.713, 18.231], [3.888, 0.28, 6.272], [4.923, 3.544, 5.693], [3.366, 8.724, 9.125], [9.679, 10.195, 7.548], [9.039, 9.479, 18.099], [2.631, 2.59, 21.94], [10.405, 2.581, 22.134], [4.035, 7.831, 22.43], [2.663, 0.832, 23.891], [7.915, 0.833, 23.891], [2.093, 2.694, 16.324], [3.432, 1.191, 16.265], [10.399, 6.078, 22.139], [7.909, 4.332, 23.905], [0.907, 6.111, 18.335], [0.95, 2.803, 18.023], [3.271, 9.76, 18.027], [5.934, 2.631, 17.788], [9.282, 4.328, 22.43], [2.659, 4.33, 23.9], [0.224, 0.826, 23.949], [1.194, 4.303, 20.026], [2.623, 6.075, 21.942], [8.929, 6.173, 18.187], [7.872, 6.076, 21.944], [10.164, 4.407, 18.496], [7.882, 2.592, 21.944], [10.406, 9.576, 22.131], [8.164, 0.803, 16.422], [3.726, 7.846, 20.154], [1.373, 2.58, 23.522], [7.912, 7.829, 23.895], [1.188, 8.099, 19.79], [5.471, 7.836, 23.96], [7.232, 9.58, 17.1], [2.24, 9.63, 16.186], [3.775, 0.878, 20.128], [8.857, 2.956, 17.858], [4.035, 4.332, 22.429], [6.624, 2.584, 23.527], [5.152, 9.58, 22.138], [6.049, 5.786, 19.176], [1.13, 0.728, 19.633], [5.974, 9.842, 18.573], [3.403, 5.947, 18.193], [3.793, 4.361, 20.242], [2.402, 10.278, 14.317], [0.221, 7.829, 23.954], [7.864, 6.06, 19.903], [5.475, 0.832, 23.952], [9.287, 7.827, 22.427], [5.468, 4.332, 23.958], [7.513, 2.697, 16.275], [4.041, 0.834, 22.426], [2.66, 7.829, 23.897], [6.619, 6.081, 23.53], [5.156, 2.585, 22.137], [4.822, 4.372, 18.415], [5.148, 6.084, 22.143], [2.471, 9.674, 19.91], [2.63, 9.579, 21.941], [2.314, 6.119, 19.879], [10.123, 7.828, 18.53], [6.034, 2.484, 14.878], [1.372, 9.576, 23.522], [3.359, 7.905, 16.138], [7.882, 9.579, 21.942], [2.228, 2.543, 19.833], [0.218, 4.328, 23.956], [9.292, 0.828, 22.424], [6.622, 9.581, 23.524], [0.79, 0.787, 16.163], [9.009, 7.682, 20.273], [1.368, 6.076, 23.526], [6.782, 7.634, 16.796], [4.706, 0.906, 17.919], [0.636, 4.444, 12.264], [0.769, 8.34, 16.76], [9.136, 4.117, 11.48], [5.402, 5.4, 16.68], [0.21, 0.939, 10.069], [9.963, 1.033, 17.845], [7.824, 4.942, 16.074], [1.871, 6.29, 16.378], [9.005, 3.145, 14.868], [5.098, 4.85, 14.113], [1.592, 2.742, 14.396], [9.42, 5.816, 14.132], [9.02, 4.487, 20.218], [3.107, 4.42, 15.97], [9.194, 7.733, 12.272], [5.734, 3.5, 13.778], [4.684, 0.779, 14.362], [1.739, 3.39, 12.945], [4.439, 5.045, 12.718], [5.108, 0.173, 12.404], [8.707, 6.556, 13.006], [4.53, 4.889, 15.502], [0.651, 0.9, 13.754], [5.087, 5.916, 11.638], [6.821, 6.062, 16.496], [4.718, 7.74, 17.937], [4.319, 3.742, 10.105]]}, "structure_after_r2SCAN": {"cell_angstrom": [10.5, 10.5, 29.0], "elements": "O Si O O Si O O O O O O O Si Si O O Si Si O O Si O O O O O O Si Si O Si Si O Si Si Si O Si O O O Si Si O O O O O Si Si O O Si Si O O O O O O Si O O O O Si O O O O Si O O O O Hf O O Hf O O O O O O O Hf O O O O O O Hf O O O O Hf O O O Hf Hf O O Hf Hf O O O O O O O O Hf O Hf O Hf Hf O Hf O Hf O Hf O Hf Hf O Hf O O Hf O Hf Hf O O Hf O Hf O O Ho O O Ho O Ho O O O O O O O Be Ho Be Be O Be Be Ho O Be Ho O", "tags": "111010100010011100000100100111111011000101011111000100100001010010110010122222112211112221212122112212111122211111121222122221212111212122211211111111111111111111111111111", "positions_angstrom": [[2.082, 5.202, 9.976], [1.858, 8.327, 11.582], [9.071, 2.058, 11.83], [10.174, 3.996, 5.04], [8.959, 5.06, 15.268], [6.128, 1.006, 5.518], [-0.23, 5.067, 16.275], [4.032, 7.667, 8.142], [0.287, 7.834, 7.356], [8.171, 8.088, 7.706], [2.816, 0.506, 10.771], [9.475, 1.37, 5.432], [5.433, 10.312, 6.413], [2.906, 3.984, 9.242], [9.832, 8.442, 9.682], [8.674, 10.172, 11.245], [9.619, 8.668, 8.106], [2.504, 10.096, 6.674], [2.319, 4.42, 5.419], [2.261, 8.677, 5.872], [0.765, 8.012, 5.812], [6.909, 6.809, 9.815], [1.303, 0.606, 6.301], [10.314, 9.224, 5.201], [5.219, 10.734, 16.108], [5.412, 8.695, 6.095], [7.575, 3.194, 5.342], [1.684, 5.386, 11.535], [3.978, 10.055, 11.442], [5.739, 1.675, 10.04], [6.442, 5.802, 11.004], [9.128, 1.059, 10.549], [10.024, 4.097, 9.648], [4.936, 7.294, 6.838], [5.488, 3.09, 10.794], [1.638, 1.578, 10.505], [6.409, 2.52, 7.645], [6.594, 1.3, 8.706], [6.242, 6.45, 7.285], [2.04, 2.616, 9.328], [8.523, 5.543, 8.264], [9.587, 8.859, 11.226], [10.264, 0.127, 6.085], [8.121, 1.287, 9.294], [1.493, 2.204, 12.008], [3.165, 8.9, 12.294], [7.551, 5.7, 12.207], [6.693, 4.197, 10.471], [9.132, 2.937, 5.749], [0.816, 5.0, 5.673], [6.099, 10.469, 7.895], [2.184, 8.079, 10.025], [6.217, 2.586, 6.019], [9.75, 4.507, 8.138], [1.475, 6.867, 12.122], [9.269, 3.171, 7.353], [0.504, 5.069, 7.271], [4.152, 6.164, 5.961], [0.719, 6.55, 5.108], [4.527, 9.312, 10.095], [3.755, 4.588, 6.192], [2.806, 4.645, 12.474], [2.544, 9.824, 8.266], [3.454, 4.271, 7.755], [0.566, 9.293, 11.862], [7.463, 6.754, 8.277], [5.347, 3.011, 12.393], [3.091, 3.088, 18.15], [3.888, 0.28, 6.272], [4.923, 3.544, 5.693], [3.356, 8.724, 9.129], [9.679, 10.195, 7.548], [8.716, 9.849, 17.984], [2.215, 3.006, 21.84], [9.99, 2.997, 22.035], [3.619, 8.247, 22.33], [2.248, 1.249, 23.791], [7.499, 1.249, 23.792], [1.764, 3.035, 16.246], [3.097, 1.535, 16.2], [9.983, 6.494, 22.04], [7.493, 4.748, 23.806], [0.549, 6.478, 18.272], [0.601, 3.138, 17.937], [2.972, 10.1, 17.953], [5.582, 3.026, 17.74], [8.866, 4.744, 22.331], [2.243, 4.746, 23.801], [-0.191, 1.242, 23.85], [0.818, 4.661, 19.94], [2.207, 6.492, 21.843], [8.585, 6.548, 18.107], [7.457, 6.492, 21.845], [9.806, 4.752, 18.442], [7.466, 3.008, 21.845], [9.99, 9.992, 22.032], [7.805, 1.174, 16.357], [3.359, 8.233, 20.066], [0.957, 2.997, 23.423], [7.496, 8.245, 23.796], [0.818, 8.476, 19.718], [5.055, 8.252, 23.86], [6.881, 9.958, 17.042], [1.964, 9.969, 16.103], [3.378, 1.271, 20.047], [8.524, 3.277, 17.826], [3.619, 4.748, 22.33], [6.208, 3.0, 23.428], [4.736, 9.996, 22.039], [5.667, 6.183, 19.06], [0.756, 1.071, 19.503], [5.676, 10.298, 18.531], [3.033, 6.349, 18.081], [3.41, 4.788, 20.137], [2.173, 10.585, 14.226], [-0.195, 8.245, 23.855], [7.489, 6.465, 19.794], [5.059, 1.248, 23.853], [8.871, 8.243, 22.328], [5.052, 4.748, 23.859], [7.172, 3.066, 16.251], [3.625, 1.25, 22.327], [2.244, 8.245, 23.798], [6.203, 6.497, 23.431], [4.74, 3.001, 22.038], [4.444, 4.762, 18.297], [4.733, 6.5, 22.044], [2.107, 10.03, 19.808], [2.214, 9.995, 21.842], [1.954, 6.486, 19.785], [9.77, 8.199, 18.444], [5.665, 2.788, 14.922], [0.956, 9.992, 23.423], [3.036, 8.235, 16.062], [7.466, 9.995, 21.843], [1.842, 2.89, 19.724], [-0.198, 4.744, 23.857], [8.876, 1.244, 22.325], [6.206, 9.997, 23.425], [0.465, 1.114, 16.028], [8.62, 8.092, 20.173], [0.952, 6.492, 23.427], [6.426, 7.999, 16.79], [4.376, 1.287, 17.86], [0.445, 4.554, 12.174], [0.476, 8.702, 16.706], [8.982, 4.114, 11.424], [5.058, 5.775, 16.566], [0.192, 0.956, 10.079], [9.634, 1.368, 17.706], [7.508, 5.311, 16.063], [1.54, 6.64, 16.347], [8.646, 3.519, 14.819], [4.831, 5.08, 14.008], [1.323, 3.018, 14.306], [9.206, 6.203, 14.2], [8.622, 4.889, 20.14], [2.796, 4.759, 15.898], [8.953, 7.791, 12.149], [5.481, 3.718, 13.733], [4.391, 1.079, 14.282], [1.594, 3.564, 12.86], [4.211, 5.309, 12.622], [4.969, 0.214, 12.472], [8.507, 6.663, 12.954], [4.222, 5.202, 15.391], [0.421, 1.19, 13.656], [4.969, 6.035, 11.525], [6.483, 6.434, 16.457], [4.369, 8.107, 17.849], [4.185, 3.729, 10.157]]}, "notes_on_the_results": {"known_limit": "Where our DFT code holds a lanthanide's 4f shell in the core, it uses pslibrary's PAW files with an added f projector. That projector was set by agreement with VASP, so a repeat in VASP isn't wholly independent. "}, "run_times": ["melt and quench of 2 cells with the learned potential PET-MAD, 64 runs (171 atoms): 2,297 to 5,352 s each on 4 vCPUs (AMD EPYC, Intel Xeon).", "r²SCAN relaxation in our DFT code, 128 runs (171 atoms): 134 to 730 s each on 16 vCPUs (AMD EPYC, Intel Xeon).", "HSE06 single point in our DFT code, 4 runs (171 atoms): 404 to 484 s each on 16 vCPUs (AMD EPYC)."]}